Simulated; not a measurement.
{"formula": "Cu2MoO4", "space_group": "Fddd", "property": "point defect", "of": {"defect": "Nb on Mo's site"}, "method": {"name": "HSE06 supercell at one k-point, with the atoms held where r²SCAN left them after a search in PBEsol, and corrected for its size", "program": "VASP 6.6.1, with our DFT code for the band gap and the permittivities, and pydefect 0.10.1 for the correction", "known_error": "Only two deep acceptors' levels were checked, which were 0.06 and 0.13 eV deeper than measured; it binds localised holes less deeply than our study in r²SCAN, by up to 2 eV in the widest gaps."}, "notes": ["Charges from +1 to −1 were calculated, in a supercell of 70 atoms whose images lie 9.9 Å apart. There, at one mean-value k-point, away from Γ, VASP relaxed nine defect structures with PBEsol, and then, with r²SCAN, the best at each charge that the defect held. A relaxation stops, often at its first step in the second functional, once it is predicted to gain under 4 meV more in the first or 8 meV in the second, and that gain is counted. One that runs out of steps may have up to 50 meV left. The size correction (after Kumagai and Oba) uses a static permittivity of 7.4 to 9.7 by axis.", "Where Nb has a partly filled d or f shell, its levels are less sure, since its structures and spins come from semilocal functionals, and a hybrid too can misplace such a shell.", "Only the nearest neighbours are listed, so longer bonds may be left out.", "In such a compound of Mo, HSE06's gap may be too wide as well as too narrow, and the levels' depths err with it.", "The remaining notes are on the crystal's structure and ground state.", "r²SCAN binds monovalent Cu in oxides too weakly against divalent Cu and the metal, by about 0.1 eV for each Cu atom in our test against measurement. So it makes Cu₂O unstable against CuO and Cu, though the real one is stable.", "r²SCAN puts Cu's and Ag's filled d levels too high, so such a compound's gap is typically 0.8 to 1.5 eV too narrow, and can close."], "caution": "The crystal's structure or ground state is in some doubt; see the notes after the results.", "structure": {"origin_choice": 2, "cell": {"a": 8.917, "b": 9.26, "c": 9.949}, "sites": [["Cu", "16g", 0.125, 0.125, 0.4927], ["Mo", "8a", 0.125, 0.125, 0.125], ["O", "32h", -0.0133, 0.267, 0.4833]], "relaxed_in": "r²SCAN", "starting_structure": "a calculated one from the Open Quantum Materials Database"}, "values": {"host_band_gap_eV": 2.54, "stable_charges": [0, -1], "further_charges_may_be_stable": true, "transition_levels": [{"charges": "0/-1", "above_valence_band_eV": 0.51, "below_conduction_band_eV": 2.02}]}, "ground_state": {"method": "r²SCAN", "program": "our DFT code", "energy_above_hull_meV_per_atom": 52, "magnetic_order": "none"}, "notes_on_the_results": {"notes": ["VASP then ran HSE06 on three of the defect's structures and on the perfect cell, with the atoms held. Those are the states that were stable in r²SCAN or might become so, with any other spin that lay lowest in PBEsol but that neither of the two could hold, and the hybrid hasn't tested any other charge. The valence-band top is the perfect cell's highest level, moved by r²SCAN's step from its k-point to the true top, and the gap of 2.5 eV is HSE06's by our DFT code.", "As the Fermi level rises through the gap, the defect's charge goes from 0 to −1. (0/−1) lies 0.51 eV above the valence-band top and 2.02 eV below the conduction-band bottom. No positive state was found to be stable in the gap (but no starting structure put a second hole into the first one's distortion).", "Counting from the valence-band top, the study from r²SCAN's energies, in the same gap, has (0/−1) at 0.48 eV. That study's energy at a charge of 0 isn't plain r²SCAN's, whose self-interaction tends to spread a carrier. The trapped hole's energy is taken from its orbital, as calculated in the same structure without that carrier. Not all of that study's levels are settled.", "At a charge of −1, it has 4 O at 1.87 Å, where Mo had 4 O at 1.78 Å. At a charge of 0, with one unpaired electron and 55% of the atoms' spin on two Cu, it has 4 O at 1.86 to 1.89 Å, where Mo had 4 O at 1.78 Å.", "With self-interaction taken out, the study in r²SCAN traps a hole 0.48 eV from the valence-band top, at a charge of 0. Methods can differ by half an eV or more on such a carrier, even on one structure.", "The remaining notes are on the crystal's structure and ground state.", "The crystal's relaxation moved far from the starting structure."]}, "run_times": {"this_property": ["Our DFT code, r²SCAN single point (14 atoms, 4×4×4 k-mesh): 17 s on 4 vCPUs (Intel Xeon Platinum 8259CL).", "Our DFT code, HSE06 single point with band energies (14 atoms, 4×4×4 k-mesh, bands at 2 k-points): 68 s on 16 vCPUs (AMD EPYC).", "Our DFT code, r²SCAN single point with band energies (14 atoms, 5×5×5 k-mesh, bands at 4 k-points): 36 s on 4 vCPUs (AMD EPYC 7R43).", "Our DFT code, r²SCAN DFPT Γ-point phonons, permittivity and Born charges with their ground state (14 atoms, 75 k-points, further k-points of its own for the field's response): 2.5 min on 4 vCPUs (Intel Xeon 6975P-C).", "pydefect, finite-size charge corrections, 12 runs: 2 to 3 s each on 4 vCPUs, summing to 31 s.", "Its runs, timed or not, include those on the perfect crystal, and the semilocal search for the defect's structures."]}}